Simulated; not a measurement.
{"formula": "CmCH", "space_group": "C2/m", "property": "relaxed structure and formation energy", "method": {"name": "r²SCAN", "program": "dft", "known_error": "On compounds of Pa to Cm in our tests, with or without rVV10, it missed over 50 measured formation enthalpies by 0.07 to 0.08 eV per atom and 147 volumes by 2.2% on average."}, "notes": ["DFT took every step of the relaxation. No distortion of lower symmetry was looked for, except any that an order of spins or orbitals brings, so the crystal may be unstable against one.", "The values with spin–orbit coupling rest on a further run, with no atom moved and the spins started along c. All the others leave it out. With Pa to Cm we haven't tested the coupling's effect on the formation energy against measurement, and it can differ much between functionals and between programs.", "The hull is built from a list of measured and predicted phases of these elements, in the same method. Most of those were relaxed by a learned potential and then loosely by DFT, which in a few left the potential's cell as it was.", "In our tests the cohesive energies of Th to Cm missed by up to 1 eV per atom.", "The density takes Cm's mass number as 247.", "The states at the Fermi level are averaged over about 0.1 eV.", "The formation energy leaves out zero-point energy, which matters with so much hydrogen.", "Our list of phases has no other structure of this formula, so none was compared.", "Nearly all the compounds of Cm from which the hull is built are copies of like elements' compounds, so a missing competing phase is likelier than usual.", "Curium has no stable isotope, so this crystal is radioactive.", "r²SCAN can choose the wrong magnetic order in a metal."], "structure": {"cell": {"a": 6.931, "b": 3.786, "c": 6.373, "beta": 95.84}, "sites": [["Cm", "4i", 0.15, 0, 0.2469], ["C", "4i", 0.4284, 0, 0.0604], ["H", "4i", 0.188, 0, 0.6091]], "relaxed_in": "r²SCAN", "before_relaxation": {"source": "a guess, made by putting other elements into another crystal's structure, with its cell estimated from like compounds, by learned potentials and a fit to DFT's volumes", "space_group": "C2/m", "cell": {"a": 7.014, "b": 3.761, "c": 6.33, "beta": 96}, "sites": [["Cm", "4i", 0.1495, 0, 0.2497], ["C", "4i", 0.429, 0, 0.059], ["H", "4i", 0.1863, 0, 0.6106]]}}, "values": {"formation_energy_eV_per_atom": -0.466, "energy_above_hull_meV_per_atom": 0, "cohesive_energy_eV_per_atom": 5.04, "band_gap_eV": 0.0, "states_at_fermi_level_per_eV_per_atom": 0.24, "unenhanced_sommerfeld_coefficient_mJ_per_K2_per_mol_of_atoms": 0.56, "density_g_per_cm3": 10.39, "volume_Å3_per_atom": 13.86, "magnetic_order": "antiferromagnetic", "kind_of_order_is_decided_in_this_method": true, "net_moment_μB_per_formula_unit": 0.0, "formation_energy_with_spin_orbit_eV_per_atom": -0.463, "band_gap_with_spin_orbit_eV": 0.0, "states_at_fermi_level_with_spin_orbit_per_eV_per_atom": 0.24, "dimensions_of_bonding": 3, "is_polar": false, "nearest_neighbours_Å": {"C–C": 1.32, "Cm–H": 2.3}, "neighbours": {"Cm": "4 H (1 at 2.30, 2 at 2.34 and 1 at 2.60 Å) and 5 C (1 at 2.37, 2 at 2.64 and 2 at 2.74 Å)", "C": "1 C at 1.32 Å and 5 Cm (1 at 2.37, 2 at 2.64 and 2 at 2.74 Å)", "H": "4 Cm (1 at 2.30, 2 at 2.34 and 1 at 2.60 Å)"}, "shortest_distances_of_other_pairs_Å": {"Cm–Cm": 3.59}, "lowest_mixture_of_other_formulas": [{"formula": "CmH2", "space_group": "Fm-3m", "share_of_atoms": 0.5, "formation_energy_eV_per_atom": -0.64, "structure_is_by_analogy": true}, {"formula": "Cm4C7", "space_group": "P2_1/c", "share_of_atoms": 0.458, "formation_energy_eV_per_atom": -0.259, "structure_is_by_analogy": true}, {"formula": "C", "share_of_atoms": 0.042}], "energy_above_that_mixture_meV_per_atom": -27}, "notes_on_the_results": {"notes": ["Through its 5 C and 4 H, Cm shares faces with 3 Cm, and edges with 11 Cm.", "The formation energy is relative to antiferromagnetic distorted double hcp Cm, graphite and H₂ molecules.", "The relaxed crystal is itself among the listed phases, one built by analogy with a form of SmCH.", "Its electrons could fill whole bands, but these overlap the next by at least 0.84 eV."]}, "run_times": {"relaxation_and_ground_state": ["r²SCAN single point, 4 runs (6 atoms, spin-polarised): from 20 s (108 k-points) to 73 s (576 k-points, light settings) on 4 vCPUs (Intel Xeon), summing to 3.6 min.", "r²SCAN single point, 13 runs (spin-polarised): from 11 s to 2.6 min (both of those: 12 atoms, 288 k-points, light settings) on 16 vCPUs, summing to 8.7 min.", "r²SCAN relaxation, 3 runs (spin-polarised): from 59 s (6 atoms, 480 k-points, 6 steps) to 2.2 min (12 atoms, 240 k-points, 7 steps) on 16 vCPUs (Intel Xeon), summing to 5.0 min.", "r²SCAN single point with band energies (12 atoms, 588 k-points, bands at 421 k-points, spin-polarised): 54 s on 16 vCPUs (Intel Xeon).", "r²SCAN single point with density of states (12 atoms, 120 k-points, 960-point k-mesh for the density of states, spin-polarised): 18 s on 16 vCPUs (Intel Xeon).", "r²SCAN+SOC single point with density of states (12 atoms, 120 k-points, 960-point k-mesh for the density of states): 4.0 min on 16 vCPUs (Intel Xeon).", "Together these used 5.3 vCPU-hours."]}}